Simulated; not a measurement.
{"film": "Ir", "face": "Ir(100)", "precursor": "Ir(hfac)(CO)2", "co_reactants": ["O3"], "abbreviations": {"Hhfac": "hexafluoroacetylacetone (enol), C5H2O2F6", "hfac": "hexafluoroacetylacetonate, C5HO2F6"}, "about": "A calculated cycle of thermal atomic layer deposition (ALD), in growth on one face of the film itself, so it says nothing of nucleation on another material. Its values are calculated, and use a measurement only where they say so. The precursor and the process may never have been tried, and volatility wasn't calculated. * marks an adsorbed species, (g) a gas and (s) a solid. Formulas show which atoms are joined, and no multiple bonds.", "caveat": "In rev-vdW-DF2's tests of this slab with Cl, CO and an adatom, a finer k-mesh than the energies' moved an energy of adsorption by up to 0.009 eV (0.5%), a wider cell (where the site was the same) by 0.02 eV (0.9%), and more held layers by 0.06 eV (3.3%), where the percentages are of those energies' mean size. This face is as it was cut. A real clean Ir(100) takes on a denser, nearly hexagonal top layer, which many adsorbates undo, and which wasn't calculated.", "series": ["Thermal ALD on Ir(100) with O3, in which the metal's precursor changes", "Thermal ALD on Ir(100) from Ir(hfac)(CO)2, in which the co-reactant changes", "Thermal ALD from Ir(hfac)(CO)2 and O3, in which the film or its face changes"], "conditions": "Ir(hfac)(CO)2 at 10 Pa for 2 s, then O3 at 100 Pa for 10 s, each followed by 5 s in vacuum.", "method": {"slab": "The slab was cut from the crystal at rev-vdW-DF2's lattice (a = 3.859 Å), and is 7.7 Å thick, with its lowest 60% of atoms held. In rev-vdW-DF2 its surface energy is 22% above that of the lowest face that was tried, (111).", "dft": "Plane-wave PAW DFT in our DFT code. Each adsorbed fragment and each step was calculated alone on a slab about 11 to 14 Å wide. Learned potentials proposed poses and paths, and rev-vdW-DF2 gave the structures and the adsorbates' harmonic vibrations. r²SCAN+rVV10, optB88-vdW and RPBE are single points on those. optB88-vdW is close kin to rev-vdW-DF2, so their agreement shows little. RPBE has no dispersion, and can leave a molecule unbound on those structures, which acts as a false barrier to its landing, so its kinetics means little for bulky precursors.", "network": "The steps were listed by rule: the loss of each ligand, the scissions of small fragments, chosen transfers of H and of ligands, and the ways to volatile products. A step outside that list may be faster. A metal complex or silane that any of our cycles doses is taken only in the pose in which it lands, even where a step makes it on the face. Some have a form that is lower by 0.2 to about 2 eV, so such a step can be far too slow. A larger ligand breaks down only by the one or two routes that a rough search with the learned potential PET-MAD found easiest, and takes H in one order. That choice matters: for one Ru precursor, adding other cycles' carbon fragments cut the growth 7 to 600 times, and the precursor's own deposition thousands of times.", "rates": "Harmonic transition-state theory, on the adsorbates' own modes less a saddle's lowest, with those under 50 cm⁻¹ raised to that, and ideal gases with their full entropy. There's no tunnelling, and equivalent paths count once. Diffusion and a molecule's landing in its adsorbed state are assumed to have no barrier. An atom joins or leaves a solid, with no barrier, as a bare adatom. On a flat face a lone one usually lies well above the solid, so the last ligand may leave more easily at a real step or island. A metal atom can also do so with one of the face's O, as at a kink, and in a further run with one halogen. Either can give etching, which may or may not be real. Where DFT's layers of a compound film's own elements, or of Al or Zn, gather into islands, atoms also pass straight between those and the solids, which can speed etching as well as growth, though a step's values are a lone adatom's. Other atoms first have to leave theirs.", "simulation": "Our own mean-field rate equations, with 15 sites a nm² and nothing fitted to measurements, ran from the clean face for up to 100 cycles. Residues can go on building up for thousands, so even a growth that isn't marked as still changing may later fall, or stop. By-products never return, one with a metal, Si or B but no C or H leaves no faster than its vapour pressure in that functional allows (where it isn't also a reactant, and the calculated solids and 100 Pa of O2 can make it up; RPBE's is often many powers of ten above the others', and can give false etching), and the face keeps its structure. In a cycle, residues stay on top and block the face, and a solid that their chemical potentials favour is only noted. The precursor was also run by itself, on the steps that all its cycles on this face share, and once more with its metal's carbides, nitrides, oxides and phosphides free to grow and one atomic layer of the film within reach. Any carbon of its own can also become graphite, with no barrier, in a third such run, and in no other. In those three its own O, and its N except on a nitride, are crowded as its other fragments are. No other solid has a surface of its own, so the model can miss the growth of an oxide that ends a real window. The cycles ended sooner only where they repeated exactly, or were very slow to integrate. Any others are marked as still changing if their deposit varied by over 5% plus 0.005 atoms a nm² in the last 30, unless they swing. A swing's mean can depend on the time steps. Bare foreign adatoms that are under 1e-20 a site name no solid, unless the face also holds islands of them, or bare carbon chains.", "crowding": "A fragment's binding weakens as in DFT's layers of it, or of one with the same two or more atoms other than H, and steeply beyond the densest, which a small cell can make too sharp for a large ligand. Any other, and NH3, is raised by the layer's spreading pressure times its van der Waals footprint, and if it's volatile by at most its binding. Any attraction in DFT's layers is left out, unless single atoms gather into islands. A gas with a calculated vapour pressure counts as volatile above 1e-4 Pa, a sharp switch that can itself start or stop the growth. Only this cycle's own layers lend their curves, so another cycle on this face may crowd the same fragment differently. A molecule that may lie on top of the layer takes almost no room, so one that evaporates slowly can pile up past a layer. A metal complex's saddle is raised as its reactants are, and any other by the mean of its two sides. There are no hydrogen bonds between unlike species, so NH3 and H2O are hindered too much. In 5678 of our rev-vdW-DF2 calculations of a fragment or a saddle in a layer of another, made after this rule was chosen, the mean rise was 0.52 eV, and 0.80 eV by this rule, whose mean error was 0.50 eV (77% of the rises' mean size). 40% of those layers were of O, CO, Cl or F, and 75% on pure metals. A full layer can jam, since a step's products need their whole size in it, which can give a false lack of growth. Growth can be very sensitive to those sizes: making one residue 7% smaller cut one cycle's a hundredfold, and giving fragments that differ only in H their own sizes, in place of one, moved some onsets by over 200 K, in several functionals alike. The model also assumes that H crowds only H, that bare metal atoms crowd only each other, that a co-reactant's own O, N, halogen, Si, B, Al or Zn species crowd only each other (but for O beside a halide or oxide precursor), and that all the rest crowd each other. In DFT's layers those groups do crowd each other. The assumption stands in for a real layer's defects and for reactions on top of it, so the groups' amounts can add up to more than a real face holds. One further run has a single group. Where a layer was calculated in two cells, and its lone fragment binds more strongly in the wider one than in the narrower, that gain is left out, as is any smaller repulsion."}, "checks_against_measurements": ["This model missed our pass mark against published processes (70% of each outcome right, and temperatures within 50 K, better than guessing their median and 75% in order). So did an earlier version, whose cases guided its changes. It ran at its own doses, on flat faces, and is fitted to no case, but wasn't built blind to any. Growth counted, self-limited or not, at any temperature that the paper tried, unless one foreign solid stayed favoured. The figures are rev-vdW-DF2's. Its new cases are too few for a pass. Of 6 processes that grew the metal, it grew it in 3, but all of those are just old cases with one more dose. In 6 that grew an oxide or a nitride, it grew no metal, but nothing else either. For 7 precursors, its temperatures of decomposition were a mean 219 K from the published ones (42% of the absolute temperature; +162 K with its sign), or 120 K (23%; +40 K) if their carbon can become graphite, against 85 K for guessing their median. Many of the published ones are only upper bounds, and one is disputed. On the old cases, which are no test of the changes, it grew the metal in 19 of the 24 that did (RPBE in 4, and rev-vdW-DF2 in 2 if every adsorbate crowds every other), and wrongly in 3 of the 11 that didn't. It was off by 78 K (16%; +58 K) in 18 lowest reported temperatures of growth, against 47 K for guessing, and by 267 K (50%; +255 K) in 8 of decomposition, or 126 K (24%; +37 K) with graphite, against 86 K. Temperatures outside 50 to 650 °C count as those ends, and without graphite 9 of the 15 precursors didn't decompose below 650 °C. Most of the processes that grew the metal burn the ligands of Ru, Rh or Ir, and none confirms the model's growth from a chloride, or of a silicide or an aluminide.", "The model also missed our pass mark on published processes for Co, Cu, Ni, Pt, W and four nitrides, with no silicide or aluminide among them. They were listed beforehand, but the model was then changed after runs on closely related cycles, and a few weren't calculated. In rev-vdW-DF2 it grew the metal in 13 of 15 that did (7 if every adsorbate crowds every other, and 4 in RPBE), though two of those were only a Cu precursor's own decomposition. The count stayed at 13 until more of nitrogen's steps were added, which made it 14, but that came after these results had been seen, so the gain is no test. It grew the metal in just 2 of 12 more that had been set aside as poorer tests. It grew a conducting nitride in 2 of 10 that did, and only from 450 °C. Of 28 that gave an oxide, another nitride or nothing, it wrongly grew the conductor in 11 (4 with that crowding), and nothing in 14. With O₂ or O₃ as the only co-reactant, all 12 processes of Co, Cu, Ni and W really gave oxides, but it gave the metal in 7. It was off by a mean 122 K (23% of the absolute temperature; +89 K with its sign) in 11 lowest reported temperatures of growth, most of all on the nitrides, against 79 K for guessing their median. In 11 temperatures of decomposition, many only bounds and none on Cu or Ni, it was off by 264 K (51%; +264 K), or 135 K (26%; +84 K) with graphite, against 66 K. Those figures count as 650 °C the 2 that didn't grow below that, and the 7 that didn't decompose (1 with graphite).", "Against the tabulated enthalpies of 26 whole reactions of 12 precursors (halides, carbonyls and RuO₄), for each molecule of precursor, the mean absolute error was 1.57 eV (47% of the mean size) in rev-vdW-DF2, 1.59 (47%) in r²SCAN+rVV10, 1.94 (57%) in optB88-vdW and 1.76 (52%) in RPBE. Every one was too far uphill in every method, so the methods' spread doesn't show this error. VASP repeated three of them in all but RPBE, and was a further 0.05 to 0.36 eV uphill (2% to 13% of the error). In rev-vdW-DF2, 93 differences between them of over 0.3 eV (5.1 on average) were 15% off, and 95% had the right sign. So rev-vdW-DF2 missed our pass mark (0.5 eV and 15%). For 3 that burn two precursors' ligands, the mean absolute error was 5.53 eV (8.9% of the mean size) in rev-vdW-DF2, 4.46 (7.1%) in r²SCAN+rVV10, 5.67 (9.1%) in optB88-vdW and 4.88 (7.8%) in RPBE. So rev-vdW-DF2 missed our pass mark (the same).", "Against 15 barriers of small molecules on Ru, Rh, Ir and NiAl, derived from measurements (three are those of functionals that match molecular beams, one of them RPBE), the mean absolute error was 0.41 eV (46% of the mean size) in rev-vdW-DF2, 0.50 (55%) in r²SCAN+rVV10, 0.35 (39%) in optB88-vdW and 0.16 (18%) in RPBE. On average rev-vdW-DF2 put the 7 from the gas 0.56 eV (77%) too low, the 5 splittings on the surface 0.29 eV (31%) too low and the 3 recombinations 0.28 eV (22%) too high. In rev-vdW-DF2, 29 differences between them of over 0.2 eV (0.87 on average) were 58% off, and 86% had the right sign. So rev-vdW-DF2 missed our pass mark (0.2 eV and 25%, with differences under 50% off and 85% right in sign). RPBE met it. Trends between faces are barely tested. No measured case had a halogen, a precursor or a large ligand, or was on Mo or a silicide.", "Against 9 binding energies of H, O and small molecules on Ru, Rh and Ir, derived from measurements, the mean absolute error was 0.33 eV (29% of the mean size) in rev-vdW-DF2, 0.49 (43%) in r²SCAN+rVV10, 0.33 (29%) in optB88-vdW and 0.29 (25%) in RPBE. In rev-vdW-DF2, all of them were too strong. RPBE's error is mostly that of NH₃ and two alkanes, which it binds too weakly or not at all. In rev-vdW-DF2, 7 differences between them of over 0.2 eV (0.61 on average) were 25% off, and 100% had the right sign. So rev-vdW-DF2 missed our pass mark (0.2 eV and 25%, with differences under 50% off and 85% right in sign). Trends between faces are barely tested. No measured case had a halogen, a precursor or a large ligand, or was on Mo or a compound."], "this_network": {"fragments": 81, "steps": {"with a saddle": 132, "with no saddle on their lowest proposed path": 4, "with an estimated top": 4, "dropped, since a fragment of theirs falls apart by itself": 4, "left out for want of a value": 1}, "layers": 12, "left_out": ["C2H5* → CH3* + CH2*"]}, "how_steps_are_given": "Each functional's list is the reaction energy and the barrier (electronic, in eV), and log10 of the rate constant per second at 200, 300 and 400 °C. All are for the bare face, and count from reactants that lie apart, so crowding changes them. A rate is the constant times each reactant's coverage, and a landing's is for one site at its dose's pressure. The bonds and the prefactor are rev-vdW-DF2's, and the prefactor goes with the electronic barrier at 300 °C. The lists of fastest steps rank only scissions, chosen transfers and desorption, and not additions or most other reverse steps, which may be faster.", "cycle": {"simulation": "rev-vdW-DF2's at 400 °C", "outcome": "etching", "route": "A closed route for one unit of film, which doesn't run at any useful rate. It's pieced together from the commonest steps in any of that simulation's cycles, with a preference for taking up a co-reactant and for ordinary by-products.", "net": {"reaction": "Ir(hfac)(CO)2(g) + 5/3 O3(g) → Ir(s) + 5/2 CF2O(g) + 2 CO2(g) + 5/2 CO(g) + HF(g)", "electronic energy, and free energy at 200, 300 and 400 °C with each gas at 1 bar, in eV": {"rev-vdW-DF2": [-10.73, -14.9, -15.71, -16.52], "r²SCAN+rVV10": [-11.12, -15.28, -16.1, -16.91], "optB88-vdW": [-10.78, -14.94, -15.76, -16.57], "RPBE": [-11.54, -15.7, -16.51, -17.32]}, "agreement": "The functionals agree on the sign at 300 °C, where they differ by up to 0.80 eV, or 5% of its mean size.", "by_other_methods": {"about": "Enthalpy at 298 K, partly from measurement. The gases and the solid's free atoms are in each method, in Gaussians, with rev-vdW-DF2's vibrations. The atoms condense by their elements' measured enthalpies of sublimation (CRC Handbook, 2000), and a compound forms from its elements in rev-vdW-DF2. It has no spin–orbit coupling, whose lowering of a heavy atom would put deposition further downhill. No rate or simulation uses it. Against the tabulated enthalpies of 12 reductions of gaseous halides and oxides by H₂, the mean absolute error was 0.46 eV (20% of the mean size) in ωB97M-V, 0.55 (23%) in ωB97M(2) and 0.35 (15%) in CCSD(T). So ωB97M-V missed our pass mark (0.5 eV and 15%). On the 26 reactions by which the slabs' methods were checked, the mean absolute error was 0.72 eV (21% of the mean size) in ωB97M-V, 0.85 (25%) in ωB97M(2) and 0.32 (9.4%) in CCSD(T). On the 3 that burn ligands, the mean absolute error was 1.68 eV (2.7% of the mean size) in ωB97M-V, 1.68 (2.7%) in ωB97M(2) and 0.32 (2.1%) in CCSD(T) (on the 1 that gave a value). No scored case had Rh or Ir.", "enthalpy_at_25_°C_eV": {"CCSD(T)": -12.45, "ωB97M-V": -13.05, "ωB97M(2)": -12.35}}}, "doses": [{"dose": "Ir(hfac)(CO)2", "sum": "Ir(hfac)(CO)2(g) + 3/2 F* + 5/2 O* → Ir(s) + 2 CF3C(O)O* + 5/2 CO(g) + HF(g) + 1/2 CF*", "steps": [{"step": "Ir(hfac)(CO)2(g) → Ir(hfac)(CO)2*", "rev-vdW-DF2": [-3.51, 0.0, 3.6, 3.5, 3.5], "r²SCAN+rVV10": [-4.24, 0.0, 3.6, 3.5, 3.5], "optB88-vdW": [-3.48, 0.0, 3.6, 3.5, 3.5], "RPBE": [-0.96, 0.0, 3.6, 3.5, 3.5]}, {"step": "Ir(hfac)(CO)2* → Ir(hfac)(CO)* + CO*, with no saddle by assumption", "note": "Many starts of Ir(hfac)(CO)2* fell apart as they relaxed on the learned potential PET-MAD, so the simulation lets it split and rejoin with no saddle, beside any path that has one. DFT didn't test that.", "reaction_energy_eV": {"r²SCAN+rVV10": -0.99, "optB88-vdW": -0.78, "RPBE": -0.8}}, {"step": "Ir(hfac)(CO)* → Ir(hfac)* + CO*", "rev-vdW-DF2": [0.02, 0.42, 8.1, 8.9, 9.5], "r²SCAN+rVV10": [-0.07, 0.46, 7.7, 8.6, 9.2], "optB88-vdW": [0.02, 0.38, 8.6, 9.3, 9.8], "RPBE": [0.12, 8.1, 8.9, 9.4], "bonds_at_the_saddle": "Ir–C 2.54 Å", "log10_prefactor": 12.6}, {"step": "Ir(hfac)* → Ir(CF3C(O)CC(CF3)O)* + H*", "rev-vdW-DF2": [-0.32, 0.82, 6.3, 7.6, 8.6], "r²SCAN+rVV10": [-0.35, 0.86, 5.9, 7.3, 8.3], "optB88-vdW": [-0.29, 0.88, 5.6, 7.0, 8.1], "RPBE": [0.74, 7.1, 8.3, 9.1], "bonds_at_the_saddle": "C–H 1.48 Å", "log10_prefactor": 14.8}, {"step": "Ir(CF3C(O)CC(CF3)O)* → Ir* + CF3C(O)CC(CF3)O*", "rev-vdW-DF2": [0.0, 3.1, 5.0, 6.3], "r²SCAN+rVV10": [-0.06, 1.08, 2.0, 4.0, 5.4], "optB88-vdW": [0.03, 0.89, 4.0, 5.7, 6.9], "RPBE": [0.08, 0.82, 4.8, 6.3, 7.4], "bonds_at_the_saddle": "Ir–O 2.90 Å", "log10_prefactor": 13.5}, {"step": "CF3C(O)CC(CF3)O* → CC(CF3)O* + CF3CO*", "rev-vdW-DF2": [-0.22, 0.98, 3.0, 4.7, 6.0], "r²SCAN+rVV10": [-0.14, 1.1, 1.7, 3.7, 5.1], "optB88-vdW": [-0.19, 0.95, 3.3, 5.0, 6.2], "RPBE": [-0.41, 0.9, 3.8, 5.4, 6.5], "bonds_at_the_saddle": "C–C 2.11 Å", "log10_prefactor": 13.3}, {"step": "CC(CF3)O* → CF3CO* + C*", "times": "1/2", "rev-vdW-DF2": [-0.89, 0.87, 4.0, 5.6, 6.7], "r²SCAN+rVV10": [-1.04, 0.9, 3.7, 5.4, 6.5], "optB88-vdW": [-0.82, 0.88, 3.9, 5.5, 6.7], "RPBE": [-0.73, 4.5, 6.0, 7.0], "bonds_at_the_saddle": "C–C 2.01 Å", "log10_prefactor": 13.2}, {"step": "CC(CF3)O* + O* → CF3C(O)CO*", "times": "1/2", "rev-vdW-DF2": [-0.01, 0.91, 2.9, 4.6, 5.8], "r²SCAN+rVV10": [0.03, 0.99, 2.1, 3.9, 5.2], "optB88-vdW": [-0.06, 0.89, 3.1, 4.8, 5.9], "RPBE": [-0.06, 1.0, 2.0, 3.8, 5.1], "bonds_at_the_saddle": "O–C 1.99 Å", "log10_prefactor": 12.6}, {"step": "CF3C(O)CO* → CF3CO* + CO*", "times": "1/2", "rev-vdW-DF2": [-1.57, 0.14, 12.2, 12.4, 12.6], "r²SCAN+rVV10": [-1.72, 0.19, 11.6, 11.9, 12.2], "optB88-vdW": [-1.57, 0.12, 12.4, 12.6, 12.7], "RPBE": [-1.71, 0.02, 13.0, 13.1, 13.1], "bonds_at_the_saddle": "C–C 1.83 Å", "log10_prefactor": 13.6}, {"step": "CF3CO* + O* → CF3C(O)O*", "times": "2", "rev-vdW-DF2": [0.17, 0.7, 5.2, 6.5, 7.5], "r²SCAN+rVV10": [0.27, 0.78, 4.4, 5.8, 6.9], "optB88-vdW": [0.13, 0.67, 5.5, 6.8, 7.7], "RPBE": [-0.31, 0.65, 5.7, 7.0, 7.9], "bonds_at_the_saddle": "C–O 1.86 Å", "log10_prefactor": 12.7}, {"step": "CO* → CO(g)", "times": "5/2", "rev-vdW-DF2": [2.24, 2.24, -7.5, -3.5, -0.7], "r²SCAN+rVV10": [2.48, 2.48, -10.0, -5.6, -2.5], "optB88-vdW": [2.2, 2.2, -7.1, -3.2, -0.4], "RPBE": [1.87, 1.87, -3.6, -0.3, 2.0], "log10_prefactor": 16.2}, {"step": "C* + F* → CF*", "times": "1/2", "rev-vdW-DF2": [0.0, 1.31, -0.9, 1.5, 3.2], "r²SCAN+rVV10": [1.54, -3.4, -0.5, 1.5], "optB88-vdW": [0.03, 1.32, -1.0, 1.5, 3.2], "RPBE": [-0.1, 1.24, -0.1, 2.2, 3.8], "bonds_at_the_saddle": "C–F 1.84 Å", "log10_prefactor": 13.0}, {"step": "F* + H* → HF*", "rev-vdW-DF2": [0.46, 0.9, 4.2, 5.8, 7.0], "r²SCAN+rVV10": [0.71, 1.11, 1.9, 3.9, 5.4], "optB88-vdW": [0.47, 0.92, 4.0, 5.6, 6.8], "RPBE": [0.82, 5.1, 6.5, 7.6], "bonds_at_the_saddle": "F–H 1.29 Å", "log10_prefactor": 13.7}, {"step": "HF* → HF(g)", "rev-vdW-DF2": [0.18, 0.18, 11.1, 11.3, 11.4], "r²SCAN+rVV10": [0.25, 0.25, 10.4, 10.7, 10.9], "optB88-vdW": [0.2, 0.2, 10.9, 11.1, 11.3], "RPBE": [0.04, 0.04, 12.6, 12.5, 12.5], "log10_prefactor": 12.9}, {"step": "Ir* → Ir(s)", "reaction_energy_eV": {"rev-vdW-DF2": -0.85, "r²SCAN+rVV10": -0.91, "optB88-vdW": -0.74, "RPBE": -0.7}}]}, {"dose": "O3", "sum": "2 CF3C(O)O* + 5/3 O3(g) + 1/2 CF* → 5/2 CF2O(g) + 2 CO2(g) + 3/2 F* + 5/2 O*", "steps": [{"step": "CF3C(O)O* → CF2C(O)O* + F*", "times": "2", "rev-vdW-DF2": [-0.01, 1.29, -0.4, 2.0, 3.6], "r²SCAN+rVV10": [-0.25, 1.35, -1.0, 1.5, 3.2], "optB88-vdW": [-0.02, 1.24, 0.2, 2.4, 4.0], "RPBE": [0.62, 1.63, -4.0, -1.0, 1.1], "bonds_at_the_saddle": "C–F 1.99 Å", "log10_prefactor": 13.3}, {"step": "CF2C(O)O* → CFC(O)O* + F*", "times": "2", "rev-vdW-DF2": [-0.58, 0.64, 7.1, 8.3, 9.2], "r²SCAN+rVV10": [-0.64, 0.79, 5.5, 7.0, 8.0], "optB88-vdW": [-0.62, 0.57, 7.9, 9.0, 9.7], "RPBE": [-0.67, 0.36, 10.1, 10.7, 11.2], "bonds_at_the_saddle": "C–F 1.77 Å", "log10_prefactor": 13.9}, {"step": "O3(g) → O2* + O*", "times": "5/3", "note": "No minimum was found for O3*, whose pieces stand for it.", "rev-vdW-DF2": [-5.43, 0.0, 5.1, 5.0, 5.0], "r²SCAN+rVV10": [-5.93, 0.0, 5.1, 5.0, 5.0], "optB88-vdW": [-5.52, 0.0, 5.1, 5.0, 5.0], "RPBE": [-4.49, 0.0, 5.1, 5.0, 5.0]}, {"step": "O2* → 2 O*, with no saddle by assumption", "times": "5/3", "note": "Many starts of O2* fell apart as they relaxed on the learned potential PET-MAD, so the simulation lets it split and rejoin with no saddle, beside any path that has one. DFT didn't test that.", "reaction_energy_eV": {"rev-vdW-DF2": -2.23, "r²SCAN+rVV10": -2.42, "optB88-vdW": -2.26, "RPBE": -2.06}}, {"step": "CFC(O)O* + O* → OC(O)CFO*", "times": "2", "rev-vdW-DF2": [0.41, 1.22, -0.1, 2.2, 3.8], "r²SCAN+rVV10": [0.57, 1.36, -1.6, 1.0, 2.8], "optB88-vdW": [0.36, 1.2, 0.2, 2.4, 4.0], "RPBE": [-0.12, 1.13, 0.9, 3.0, 4.5], "bonds_at_the_saddle": "C–O 1.94 Å", "log10_prefactor": 12.9}, {"step": "OC(O)CFO* → CFO* + CO2*", "times": "2", "rev-vdW-DF2": [-0.82, 0.69, 5.7, 6.8, 7.7], "r²SCAN+rVV10": [-1.08, 0.58, 6.9, 7.8, 8.5], "optB88-vdW": [-0.73, 0.77, 4.8, 6.1, 7.0], "RPBE": [-0.3, 1.25, -0.2, 1.9, 3.5], "bonds_at_the_saddle": "C–C 1.83 Å", "log10_prefactor": 12.9}, {"step": "CO2* → CO2(g)", "times": "2", "rev-vdW-DF2": [0.3, 0.3, 13.0, 13.1, 13.1], "r²SCAN+rVV10": [0.59, 0.59, 10.5, 11.6, 12.3], "optB88-vdW": [0.24, 0.24, 13.0, 13.1, 13.1], "RPBE": [-0.64, 0.0, 13.0, 13.1, 13.1], "log10_prefactor": 15.7}, {"step": "CF* + O* → CFO*", "times": "1/2", "rev-vdW-DF2": [0.04, 0.79, 4.1, 5.6, 6.6], "r²SCAN+rVV10": [0.07, 0.85, 3.4, 5.0, 6.1], "optB88-vdW": [-0.03, 0.74, 4.6, 6.0, 6.9], "RPBE": [-0.12, 0.82, 3.8, 5.3, 6.4], "bonds_at_the_saddle": "O–C 1.98 Å", "log10_prefactor": 12.5}, {"step": "CFO* + F* → CF2O*", "times": "5/2", "rev-vdW-DF2": [0.86, 0.91, 2.3, 4.0, 5.2], "r²SCAN+rVV10": [1.0, 1.03, 1.0, 2.9, 4.3], "optB88-vdW": [0.9, 0.94, 2.0, 3.7, 5.0], "RPBE": [0.93, 2.1, 3.8, 5.0], "bonds_at_the_saddle": "C–F 1.50 Å", "log10_prefactor": 12.0}, {"step": "CF2O* → CF2O(g)", "times": "5/2", "rev-vdW-DF2": [0.66, 0.66, 10.4, 11.5, 12.2], "r²SCAN+rVV10": [0.89, 0.89, 7.9, 9.4, 10.5], "optB88-vdW": [0.69, 0.69, 10.0, 11.2, 12.0], "RPBE": [-0.13, 0.0, 13.0, 13.1, 13.1], "log10_prefactor": 17.2}]}]}, "competing_reactions": {"fastest_steps_of_each_reactant_and_ligand": {"Ir(hfac)(CO)2*": [{"step": "Ir(hfac)(CO)2* → Ir(hfac)(CO)* + CO*, with no saddle by assumption", "values": "as above"}, {"step": "Ir(hfac)(CO)2* → Ir(hfac)(CO)* + CO*", "rev-vdW-DF2": [11.3, 11.5, 11.7], "r²SCAN+rVV10": [-0.99, 0.11, 11.6, 11.8, 12.0], "optB88-vdW": [-0.78, 0.13, 11.4, 11.7, 11.8], "RPBE": [-0.8, 0.12, 11.5, 11.7, 11.9], "bonds_at_the_saddle": "Ir–C 2.52 Å", "log10_prefactor": 12.8}, {"step": "Ir(hfac)(CO)2* → Ir(CF3C(O)CC(CF3)O)(CO)2* + H*", "rev-vdW-DF2": [0.6, 7.8, 8.7, 9.3], "r²SCAN+rVV10": [-0.55, 0.55, 8.3, 9.1, 9.7], "optB88-vdW": [-0.33, 0.74, 6.4, 7.5, 8.3], "RPBE": [-0.29, 5.4, 6.7, 7.6], "bonds_at_the_saddle": "C–H 1.50 Å", "log10_prefactor": 14.0}, {"step": "Ir(hfac)(CO)2* → Ir(hfac)(CO)2(g)", "rev-vdW-DF2": [3.51, 3.51, -18.6, -12.1, -7.6], "r²SCAN+rVV10": [4.24, 4.24, -26.4, -18.6, -13.1], "optB88-vdW": [3.48, 3.48, -18.3, -11.9, -7.4], "RPBE": [0.96, 0.96, 8.5, 10.3, 11.5], "log10_prefactor": 18.8}], "CO*": [{"step": "CO* → CO(g)", "values": "as above"}, {"step": "CO* → C* + O*", "rev-vdW-DF2": [0.7, 2.12, -10.3, -6.5, -3.8], "r²SCAN+rVV10": [0.64, 2.19, -11.0, -7.1, -4.3], "optB88-vdW": [0.81, 2.15, -10.7, -6.8, -4.0], "RPBE": [1.04, 2.48, -14.2, -9.7, -6.5], "bonds_at_the_saddle": "C–O 2.00 Å", "log10_prefactor": 12.1}], "hfac*": [{"step": "hfac* → CHC(CF3)O* + CF3CO*", "rev-vdW-DF2": [-0.63, 0.58, 7.2, 8.2, 9.0], "r²SCAN+rVV10": [-0.76, 0.59, 7.1, 8.1, 8.9], "optB88-vdW": [-0.58, 0.59, 7.1, 8.2, 8.9], "RPBE": [-0.61, 0.5, 8.1, 9.0, 9.6], "bonds_at_the_saddle": "C–C 2.03 Å", "log10_prefactor": 13.3}, {"step": "hfac* → CF3C(O)CC(CF3)O* + H*", "rev-vdW-DF2": [-0.17, 0.81, 5.9, 7.2, 8.1], "r²SCAN+rVV10": [-0.36, 0.73, 6.8, 7.9, 8.7], "optB88-vdW": [-0.08, 0.91, 4.9, 6.4, 7.4], "RPBE": [-0.03, 0.89, 5.2, 6.6, 7.6], "bonds_at_the_saddle": "C–H 1.36 Å", "log10_prefactor": 14.4}, {"step": "hfac* + O* → CF3C(O)CC(CF3)O* + OH*", "rev-vdW-DF2": [-0.19, 0.94, 4.3, 5.8, 6.9], "r²SCAN+rVV10": [-0.38, 0.98, 3.9, 5.5, 6.6], "optB88-vdW": [-0.12, 1.02, 3.4, 5.1, 6.2], "RPBE": [-0.11, 1.03, 3.3, 5.0, 6.2], "bonds_at_the_saddle": "C–H 1.58 Å, H–O 1.11 Å", "log10_prefactor": 14.0}]}, "the_precursor_alone": {"about": "One dose and purge of the precursor on the clean face at 400 °C, in rev-vdW-DF2's simulation.", "gases_given_off_less_taken_up_per_nm2": {"CO2(g)": 4.1, "Ir(hfac)(CO)2(g)": -2.1, "HF(g)": 2.1, "CO(g)": 0.13}, "left_on_each_nm2": {"CF*": 10}, "one_of_its_routes": "Ir(hfac)(CO)2(g) → Ir(s) + 2 CO2(g) + HF(g) + 5 CF*", "steps": [{"step": "Ir(hfac)(CO)2(g) → Ir(hfac)(CO)2*", "values": "as above"}, {"step": "Ir(hfac)(CO)2* → Ir(hfac)(CO)* + CO*, with no saddle by assumption", "values": "as above"}, {"step": "Ir(hfac)(CO)* → Ir(hfac)* + CO*", "values": "as above"}, {"step": "Ir(hfac)* → Ir(CF3C(O)CC(CF3)O)* + H*", "values": "as above"}, {"step": "Ir(CF3C(O)CC(CF3)O)* → Ir* + CF3C(O)CC(CF3)O*", "values": "as above"}, {"step": "CF3C(O)CC(CF3)O* → CC(CF3)O* + CF3CO*", "values": "as above"}, {"step": "CC(CF3)O* → CF3CO* + C*", "values": "as above"}, {"step": "CF3CO* → CCF3* + O*", "times": "2", "rev-vdW-DF2": [-0.25, 0.63, 6.6, 7.8, 8.6], "r²SCAN+rVV10": [-0.3, 0.69, 6.1, 7.3, 8.2], "optB88-vdW": [-0.22, 0.6, 7.0, 8.1, 8.8], "RPBE": [-0.25, 0.62, 6.8, 7.9, 8.7], "bonds_at_the_saddle": "O–C 2.03 Å", "log10_prefactor": 13.3}, {"step": "CCF3* → CCF2* + F*", "times": "2", "rev-vdW-DF2": [0.27, 1.05, 2.1, 4.1, 5.4], "r²SCAN+rVV10": [0.21, 1.12, 1.4, 3.4, 4.9], "optB88-vdW": [0.26, 1.02, 2.5, 4.3, 5.6], "RPBE": [1.16, 1.0, 3.1, 4.6], "bonds_at_the_saddle": "C–F 2.10 Å", "log10_prefactor": 13.3}, {"step": "CCF2* → CCF* + F*", "times": "2", "rev-vdW-DF2": [-0.26, 0.69, 5.6, 6.8, 7.7], "r²SCAN+rVV10": [-0.36, 0.71, 5.3, 6.6, 7.5], "optB88-vdW": [-0.33, 0.61, 6.5, 7.5, 8.3], "RPBE": [0.79, 4.5, 6.0, 7.0], "bonds_at_the_saddle": "C–F 1.83 Å", "log10_prefactor": 12.9}, {"step": "CCF* → CF* + C*", "times": "2", "rev-vdW-DF2": [-0.8, 0.99, 2.9, 4.7, 6.0], "r²SCAN+rVV10": [-0.94, 0.96, 3.2, 4.9, 6.2], "optB88-vdW": [-0.71, 1.05, 2.3, 4.2, 5.5], "RPBE": [-0.77, 0.99, 2.9, 4.7, 6.0], "bonds_at_the_saddle": "C–C 1.92 Å", "log10_prefactor": 13.4}, {"step": "CO* + O* → CO2*", "times": "2", "rev-vdW-DF2": [0.86, 0.95, 2.3, 4.0, 5.2], "r²SCAN+rVV10": [0.84, 1.04, 1.4, 3.3, 4.6], "optB88-vdW": [0.95, 1.0, 1.4, 3.2, 4.5], "RPBE": [1.14, 1.14, -0.6, 1.6, 3.1], "bonds_at_the_saddle": "C–O 1.71 Å", "log10_prefactor": 12.4}, {"step": "CO2* → CO2(g)", "times": "2", "values": "as above"}, {"step": "C* + F* → CF*", "times": "3", "values": "as above"}, {"step": "F* + H* → HF*", "values": "as above"}, {"step": "HF* → HF(g)", "values": "as above"}, {"step": "Ir* → Ir(s)", "values": "as above"}]}, "by_thermodynamics": {"about": "Each reactant's most favourable overall reaction by itself or with the film, whatever its rate, among the calculated solids and this network's gases, by rev-vdW-DF2's free energy at 300 °C.", "Ir(hfac)(CO)2": {"reaction": "Ir(hfac)(CO)2(g) → Ir(s) + 15/4 C(s) + 5/4 CF4(g) + 2 CO2(g) + HF(g)", "electronic energy, and free energy at 200, 300 and 400 °C with each gas at 1 bar, in eV": {"rev-vdW-DF2": [-3.37, -5.46, -5.87, -6.27], "r²SCAN+rVV10": [-3.36, -5.46, -5.87, -6.27], "optB88-vdW": [-3.18, -5.28, -5.68, -6.08], "RPBE": [-3.02, -5.12, -5.53, -5.93]}, "agreement": "The functionals agree on the sign at 300 °C, where they differ by up to 0.34 eV, or 6% of its mean size."}, "O3": {"reaction": "3/2 Ir(s) + O3(g) → 3/2 IrO2(s)", "electronic energy, and free energy at 200, 300 and 400 °C with each gas at 1 bar, in eV": {"rev-vdW-DF2": [-5.52, -4.38, -4.16, -3.93], "r²SCAN+rVV10": [-6.27, -5.12, -4.9, -4.68], "optB88-vdW": [-5.96, -4.81, -4.59, -4.37], "RPBE": [-4.19, -3.04, -2.82, -2.6]}, "agreement": "The functionals agree on the sign at 300 °C, where they differ by up to 2.08 eV, or 51% of its mean size."}}, "decomposition_in_the_gas": {"method": "Single points in Gaussian bases in our DFT code, on PBE0-D3(BJ) structures, for the single steps that a search with the learned potential OrbMol-v2 found likeliest. Saddles have transition-state theory's rates, and bonds that break without one a ceiling, from rejoining at every collision. The rates are for 10 Pa of the vapour in 100 Pa of N2, and are forward ones alone, so less is lost where the products rejoin. Surfaces, chains and routes of several steps aren't counted, and can be far faster. Against 5 measured rates of silanes' and aluminium alkyls' eliminations at high pressure, the rates were off by a mean factor of 18.1 in ωB97M-V, 19.8 in PBE0-D3(BJ) and 86.0 in r²SCAN-D4. As free-energy barriers, in ωB97M-V, 8 differences between them of over 0.2 eV (0.68 on average) were 29% off, and 100% had the right sign. So ωB97M-V missed our pass mark (tenfold, with differences under 50% off and 85% right in sign). No transition metal's rate was checked, nor the slowing at low pressure. These rates aren't in the simulation.", "Ir(hfac)(CO)2": {"fastest_at_400_°C": "Ir(hfac)(CO)2 → Ir(hfac)(CO) + CO", "log10 of a ceiling on the calculated channels' forward rate per second at 200, 300 and 400 °C": {"ωB97M-V": [-11.9, -6.6, -2.9], "PBE0-D3(BJ)": [-14.6, -9.0, -4.9], "r²SCAN-D4": [-12.3, -7.7, -4.5], "ωB97M(2)": [-13.8, -8.2, -4.3], "CCSD(T)": [-13.0, -7.5, -3.6]}}, "O3": {"fastest_at_400_°C": "O3 → O2 + O", "log10 of a ceiling on the calculated channels' forward rate per second at 200, 300 and 400 °C": {"ωB97M-V": [0.5, 1.8, 2.7], "PBE0-D3(BJ)": [0.5, 1.8, 2.7], "r²SCAN-D4": [-1.4, 0.2, 1.4], "ωB97M(2)": [0.3, 1.6, 2.5], "CCSD(T)": [-1.6, 0.1, 1.3]}}}}, "simulated_growth": {"about": "Simulated every 25 °C. Growth is the metal's atoms a nm² in the last cycle, and counts from 0.15. It's unlimited, as in chemical vapour deposition, if it's over 30 or if a dose of the precursor by itself still deposits over a quarter as much after 200 to 1,900 s of it, on the shared steps, which lack any traps or routes that this cycle's add. That deposit may then still be changing, by tenfold or more. What one reactant deposits otherwise is named at about that share, and etching is a net loss of the metal. Such rates assume an endless supply of gas. Self-limited growth needn't be saturated, since the cycle may clear the residues that stop a reactant by itself. A window is where growth is self-limited, the metal's share of the deposit is within 9 at.% of the film's, the precursor doesn't go on depositing with its residues, and no foreign solid is named. One is named only if it's favoured at the end of every dose (in unlimited growth, of the precursor's), among the elements and the incomplete set of compounds, nearly all binary, that were calculated. The face also has to hold over one atom a nm² of each of its foreign elements, even if only in whole ligands, so a solid may be favoured within a window too. Of several, the one that gains most for each of its atoms is named, though another may be more stable. Where the cycles swing, and no solid passes that test in all of them, one that passes it in over half of them is named. All four functionals put every checked deposition from a halide, a carbonyl or RuO4 too far uphill, by about half of its enthalpy's mean size, so a lack of growth, or etching, may be false even where they agree.", "doubt": "The precursor's carbon has no sink in the model's main runs, so any that stays shuts the face, and limits the growth by assumption. A lack of deposition by the precursor alone, or a window's upper end, is therefore no sign that it's stable. In the other limit, if its carbon can also become graphite with no barrier, which may be too easy, the precursor alone still stops up to 650 °C in rev-vdW-DF2. Other residues, or fragments that don't reach bare C, can still shut the face, so that is no sign of stability either. IrO2 or IrO3 leaves as fast as its vapour pressure in the model allows at 325 to 650 °C in rev-vdW-DF2; 500 to 650 °C in r²SCAN+rVV10; 350 to 650 °C in optB88-vdW. That rate is an upper bound, and the pressure can be several powers of ten off, so any etching, onset or end of growth there is unsure. Up to 400 °C the film is etched as IrO3 in only some functionals (350 to 400 °C in rev-vdW-DF2; 375 to 400 °C in optB88-vdW; 50 to 400 °C in RPBE), so that may be their error. At 50 °C that gas's vapour pressure is about 1e-21 Pa in rev-vdW-DF2, 1e-30 Pa in r²SCAN+rVV10, 1e-22 Pa in optB88-vdW and 1e2 Pa in RPBE.", "rev-vdW-DF2": {"outcomes": {"50 to 325 °C": "no growth of Ir, with solid IrO2 favoured", "350 °C": "etching, with solid IrO2 favoured", "375 to 650 °C": "etching"}, "°C": [100, 150, 200, 250, 300, 350, 400], "Ir in a cycle": [0, 0, 0, 0, -0.015, -0.4, -6.7], "Ir from the precursor alone, with no sink for its carbon": [0, 0, 0, 0, 0, 0, 0], "Ir from the precursor alone, if its residues can form solids, and its carbon graphite, with no barrier": [0, 0.01, 0, 0, 0, 0, 0], "C left in broken ligands by its first dose": [9.4, 9.5, 10, 11, 10, 10, 10], "at_325_°C_where_the_cycles_give_no_growth": {"left_on_each_nm2": {"O*": 13, "F*": 11, "CF3C(O)O*": 0.91, "IrO*": 0.099}}}, "r²SCAN+rVV10": {"outcomes": {"50 to 425 °C": "no growth of Ir, with solid IrO2 favoured", "450 to 500 °C": "no growth of Ir", "525 to 650 °C": "etching"}, "°C": [100, 150, 200, 250, 300, 350, 400], "Ir in a cycle": [0, 0, 0, 0, 0, 0, 0], "Ir from the precursor alone, with no sink for its carbon": [0, 0.0055, 0, 0, 0, 0, 0], "Ir from the precursor alone, if its residues can form solids, and its carbon graphite, with no barrier": [0, 0, 0, 0, 0, 0, 0], "C left in broken ligands by its first dose": [8.6, 8.9, 9.7, 9.9, 10, 10, 10], "at_400_°C_where_the_cycles_give_no_growth": {"left_on_each_nm2": {"O*": 12, "F*": 12, "CF3C(O)O*": 0.54, "IrO*": 0.2}}}, "optB88-vdW": {"outcomes": {"50 to 350 °C": "no growth of Ir, with solid IrO2 favoured", "375 to 425 °C": "etching, with solid IrO2 favoured", "450 to 650 °C": "etching"}, "°C": [100, 150, 200, 250, 300, 350, 400], "Ir in a cycle": [0, 0, 0, 0, -0.0067, -0.14, -2.1], "Ir from the precursor alone, with no sink for its carbon": [0, 0, 0, 0, 0, 0, 0], "Ir from the precursor alone, if its residues can form solids, and its carbon graphite, with no barrier": [0, 0, 0, 0, 0, 0, 0], "where_the_layer_swings_from_cycle_to_cycle_so_that_the_last_ones'_mean_is_given": "600 °C", "C left in broken ligands by its first dose": [9.5, 9.4, 11, 11, 11, 11, 11], "at_350_°C_where_the_cycles_give_no_growth": {"left_on_each_nm2": {"F*": 13, "O*": 12, "IrO*": 0.46, "CF3C(O)O*": 0.14}}}, "RPBE": {"outcomes": {"50 to 650 °C": "etching"}, "°C": [100, 150, 200, 250, 300, 350, 400], "Ir in a cycle": [-1500, -16000000, -15000000, -14000000, -12000000, -11000000, -10000000], "Ir from the precursor alone, with no sink for its carbon": [0, 0, 0, 0, 0, 0, 0], "Ir from the precursor alone, if its residues can form solids, and its carbon graphite, with no barrier": [0, 0, 0, 0, 0, 0, 0], "C left in broken ligands by its first dose": [6.1, 8.7, 9.3, 10, 9.7, 8.9, 8.4]}, "rev-vdW-DF2, if every adsorbate crowds every other": {"50 to 100 °C": "no growth of Ir, with solid IrO2 favoured", "125 °C": "no growth of Ir, with solid C favoured", "150 to 300 °C": "no growth of Ir, with solid IrO2 favoured", "325 °C": "no growth of Ir", "350 to 375 °C": "etching", "400 °C": "no growth of Ir", "425 to 650 °C": "etching"}}, "one_simulated_cycle": {"about": "Cycle 100 of rev-vdW-DF2's simulation at 400 °C, on each nm². Only the largest amounts are given.", "doses": [{"dose": "Ir(hfac)(CO)2", "gases_given_off_less_taken_up": {"O2(g)": 0.51}, "left_after_its_purge": {"F*": 14, "O*": 10, "IrO*": 0.61}}, {"dose": "O3", "gases_given_off_less_taken_up": {"O2(g)": 22000000, "O3(g)": -15000000, "IrO3(g)": 6.7}, "left_after_its_purge": {"F*": 14, "O*": 11, "IrO*": 0.64}}]}, "simulated_window_up_to_400_°C": {"rev-vdW-DF2": "none", "r²SCAN+rVV10": "none", "optB88-vdW": "none", "RPBE": "none", "agreement": "No functional has one.", "rev-vdW-DF2, if every adsorbate crowds every other": "none", "rev-vdW-DF2, if the steps whose tops weren't found have no barrier": "none"}}